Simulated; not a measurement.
{"formula": "Na3Mn2InS6", "space_group": "P-1", "property": "refractive index and optical absorption", "method": {"name": "r²SCAN by independent particles, moved to HSE06's gap, without excitons, local fields, phonons or spin–orbit coupling", "program": "dft", "known_error": "We have no test on magnets, and in our tests on 54 other crystals with direct gaps over 1.2 eV, it missed the refractive index measured below the gap by 3% on average."}, "notes": ["In a magnet one shift for all transitions is crude, and those within an ion's own shell, which colour many such crystals, are missing.", "Spin–orbit coupling, which is left out, may change the gap and this spectrum.", "The onsets share the error of HSE06's gap. In our tests on 44 magnetic insulators of 3d metals, HSE06 missed the measured gap, mostly an edge of absorption, by 0.7 eV on average, and was usually too wide.", "Coordinates of k are in the reciprocal axes of the conventional cell.", "The remaining notes are on the crystal's structure and ground state.", "r²SCAN can choose the wrong magnetic order, or give one to a crystal that really has none."], "caution": "Some of these results are doubtful; see the notes after them.", "values": {"refractive_index_at_long_wavelengths": 2.59, "electronic_permittivity": 6.69, "refractive_index_at_589_nm": 2.79, "refractive_index_at_589_nm_by_polarisation": {"at 56° from c": 2.21, "at 43° from c": 2.81, "at 32° from a": 3.24}, "birefringence_at_long_wavelengths": 0.573, "birefringence_at_589_nm": 1.023, "abbe_number": null, "onset_of_direct_absorption_at_1_per_μm_eV": 1.75, "onset_above_band_gap_eV": 0.14, "onset_of_direct_absorption_at_10_per_μm_eV": 2.46, "direct_absorption_at_589_nm_per_μm": 1.5, "efficiency_of_an_ideal_solar_cell_0.5_μm_thick_by_direct_absorption_percent": 24.6}, "structure": {"cell": {"a": 6.311, "b": 6.321, "c": 6.836, "alpha": 81.3, "beta": 72.72, "gamma": 64.36}, "sites": [["Na", "1a", 0, 0, 0], ["Na", "2i", 0.3359, 0.3279, 0.0069], ["Mn", "2i", 0.1693, 0.6635, 0.4979], ["In", "1f", 0.5, 0, 0.5], ["S", "2i", 0.0717, 0.3611, 0.7016], ["S", "2i", 0.2483, 0.9688, 0.2827], ["S", "2i", 0.3962, 0.673, 0.7166]], "relaxed_in": "r²SCAN", "starting_structure": "a calculated one from the Alexandria database"}, "ground_state": {"method": "r²SCAN", "program": "dft", "energy_above_hull_meV_per_atom": 27, "magnetic_order": "antiferromagnetic"}, "notes_on_the_results": {"notes": ["Every transition is moved up by 0.70 eV, which makes the least direct gap 1.70 eV, as in HSE06. The band gap in HSE06 is 1.61 eV, and without phonons nothing is absorbed between the two.", "The transition across r²SCAN's least direct gap, at a point near k = (0.17, 0.36, 0.3), is weak: its Kane energy 2|p|²/m is 0.02 eV, as a mean over polarisations. No transition at that point up to 3.0 eV higher has a mean Kane energy of 1 eV.", "The polarisations' onsets lie close together: their spread, from where one reaches 1 per μm to where all do, is 0.06 eV.", "Up to 9 eV, the mean ε₂, smoothed by 0.1 eV, has 5 peaks, of which the lowest in energy and the most prominent are 1.6 at 1.9 eV, 6.1 at 2.7 eV, 6.2 at 4.6 eV and 6.2 at 7.7 eV.", "Light of 589 nm lies above the direct gap, so the index there is the real part of a complex one, which we haven't tested and which can change fast with the wavelength. The mean index rises by 0.4219 from 656 to 486 nm, for an Abbe number of 4.3, which doesn't count, since the crystal absorbs at or near those wavelengths.", "Sunlight (AM1.5G) offers 25.1 mA/cm² above the band gap of 1.61 eV, of which a film 500 nm thick on a mirror, with no reflection at its front, absorbs 20.4 by direct transitions. With only the radiative loss of a perfect absorber with that gap, a film's efficiency would be 24.6%.", "The remaining notes are on the crystal's structure and ground state.", "The crystal's relaxation began in space group C2/m with 12 atoms in the primitive cell, and didn't keep that symmetry.", "Against the structure on which the magnetic orders were first compared, the lowest one's relaxation strains the crystal by up to 4.9% and shifts atoms by up to 0.18 Å.", "Without a U, the gap in r²SCAN of a compound with moments on an open d shell can be several times too narrow."]}, "run_times": {"this_property": ["HSE06 single point with band energies (12 atoms, 36 k-points, bands at 12 k-points, spin-polarised): 86 s on 16 vCPUs (Intel Xeon).", "r²SCAN single point with independent-particle optics (12 atoms, 180 k-points, 109 bands, k·p interpolation between the k-points, spin-polarised): 2.9 min on 16 vCPUs (Intel Xeon).", "r²SCAN single point with independent-particle optics (12 atoms, 180 k-points, 1 k-point for the optics, 28 empty bands, spin-polarised): 38 s on 16 vCPUs (AMD EPYC).", "Together these used 79 vCPU-minutes."]}}